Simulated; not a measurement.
{"formula": "Sr3AlN3", "space_group": "P6_3/m", "property": "elastic stiffness", "method": {"name": "r²SCAN, from the stresses under strains of about 1% with the atoms relaxed, at 0 K", "program": "dft", "known_error": "In our tests of r²SCAN on semiconductors and insulators without moments, the bulk modulus was typically 6% from the measured one (167 crystals), and the shear modulus 4%, mostly too high (57)."}, "notes": ["The constants are the independent ones, in Voigt's notation, with x along a and y in the plane of a and b.", "The first three moduli are a polycrystal's, as Hill's means of Reuss's and Voigt's bounds, and they give the sound speeds and the Debye temperature. The hydrostatic bulk modulus is a single crystal's, in the limit of zero pressure. The minimum conductivity is Cahill's estimate of what vibrations alone would carry in the same solid fully disordered, at high temperature, and isn't the crystal's.", "An elastically stable crystal can still have unstable vibrations."], "values": {"bulk_modulus_GPa": 62.9, "shear_modulus_GPa": 37.5, "young_modulus_GPa": 93.9, "poisson_ratio": 0.25, "elastically_stable": true, "elastic_constants_GPa": {"C11": 103, "C12": 26.3, "C13": 46.5, "C33": 133, "C44": 38.4}, "density_g_per_cm3": 4.1, "hydrostatic_bulk_modulus_GPa": 61.5, "bulk_modulus_bounds_GPa": [61.5, 64.2], "shear_modulus_bounds_GPa": [37.4, 37.7], "universal_anisotropy_index": 0.09, "bulk_over_shear_modulus": 1.68, "young_moduli_along_x_y_z_GPa": [85.7, 85.7, 99.9], "linear_compressibilities_along_x_y_z_per_TPa": [6.72, 6.72, 2.82], "longitudinal_sound_speed_km_per_s": 5.25, "transverse_sound_speed_km_per_s": 3.03, "mean_sound_speed_km_per_s": 3.36, "debye_temperature_K": 374, "minimum_lattice_thermal_conductivity_W_per_m_K": 0.88}, "structure": {"cell": {"a": 7.603, "c": 5.37}, "sites": [["Sr", "6h", 0.359, 0.0733, 0.25], ["Al", "2c", "1/3", "2/3", 0.25], ["N", "6h", 0.1061, 0.6951, 0.25]], "relaxed_in": "r²SCAN", "starting_structure": "a calculated one from the Materials Project"}, "ground_state": {"method": "r²SCAN", "program": "dft", "energy_above_hull_meV_per_atom": 49, "magnetic_order": "none"}, "notes_on_the_results": {"notes": ["The remaining notes are on the crystal's structure and ground state.", "Another structure of this formula, one built by analogy with a form of Ca₃AlN₃, in space group P2_1/c, lies 35 meV per atom below the crystal.", "At its size, the gap in r²SCAN is typically 20 to 40% too narrow, by our tests, and can be under half the real one."]}, "run_times": {"this_property": ["r²SCAN relaxation in a fixed cell for the elastic constants, 3 runs (14 atoms, 288 k-points): from 15 s to 60 s (both of those: 3 steps) on 4 vCPUs, summing to 91 s.", "r²SCAN relaxation in a fixed cell for the elastic constants, 2 runs (14 atoms, 288 k-points, 4 steps): 48 to 58 s each on 16 vCPUs (AMD EPYC).", "Together these used 34 vCPU-minutes."]}}